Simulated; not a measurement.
{"formula": "AgCu2AsS4", "space_group": "I-42m", "property": "relaxed structure and formation energy", "method": {"name": "r²SCAN", "program": "dft", "known_error": "On compounds other than oxides and halides in our tests, it missed measured formation enthalpies by 0.06 eV per atom and volumes by 1.6% on average. Its competing phases and elements may have used any of our builds. Put on one zero, their energies agreed within 0.13 meV per atom in nine of ten, but about one magnetic run in fifty ended in another state."}, "notes": ["A learned potential took the relaxation's first steps, and DFT finished it. No distortion of lower symmetry was looked for, except any that an order of spins or orbitals brings, so the crystal may be unstable against one.", "The hull is built from a list of measured and predicted phases of these elements, in the same method. Most of those were relaxed by a learned potential and then loosely by DFT, which in a few left the potential's cell as it was.", "In our tests the cohesive energies of 22 transition metals missed by 0.4 eV per atom on average, and a compound carries its elements' errors in proportion.", "Our list of phases has no other structure of this formula, so none was compared.", "r²SCAN puts Cu's and Ag's filled d levels too high, so such a compound's gap is typically 0.6 to 1.1 eV too narrow, and can close."], "caution": "Some of these results are doubtful; see the notes after them.", "values": {"formation_energy_eV_per_atom": -0.24, "energy_above_hull_meV_per_atom": 21, "cohesive_energy_eV_per_atom": 3.41, "band_gap_eV": 0.41, "gap_is_direct": true, "least_direct_gap_eV": 0.41, "density_g_per_cm3": 4.68, "volume_Å3_per_atom": 19.44, "magnetic_order": "none", "dimensions_of_bonding": 3, "is_polar": false, "nearest_neighbours_Å": {"As–S": 2.23, "Cu–S": 2.29, "Ag–S": 2.54}, "neighbours": {"Ag": "4 S at 2.54 Å [AgS₄ tetrahedron, angles 107 to 115°]", "Cu": "4 S at 2.29 Å [CuS₄ tetrahedron, angles 105 to 118°]", "As": "4 S at 2.23 Å [AsS₄ tetrahedron, angles 105 to 112°]", "S": "1 As at 2.23 Å, 2 Cu at 2.29 Å and 1 Ag at 2.54 Å"}, "shortest_distances_of_other_pairs_Å": {"Ag–Cu": 3.76, "Cu–Cu": 3.91}, "lowest_mixture_of_other_formulas": [{"formula": "Cu9As4S12", "space_group": "R3", "share_of_atoms": 0.694, "formation_energy_eV_per_atom": -0.323, "structure_is_by_analogy": true}, {"formula": "AgS2", "space_group": "Pa-3", "share_of_atoms": 0.139, "formation_energy_eV_per_atom": -0.08, "structure_is_by_analogy": true}, {"formula": "Ag7AsS6", "space_group": "P2_13", "share_of_atoms": 0.13, "formation_energy_eV_per_atom": -0.151, "structure_is_from": "the Materials Project"}, {"formula": "Ag3AsS4", "space_group": "Pmn2_1", "share_of_atoms": 0.037, "formation_energy_eV_per_atom": -0.151, "structure_is_from": "the Materials Project"}], "energy_above_that_mixture_meV_per_atom": 21}, "structure": {"cell": {"a": 5.53, "c": 10.172}, "sites": [["Ag", "2a", 0, 0, 0], ["Cu", "4d", 0, 0.5, 0.25], ["As", "2b", 0, 0, 0.5], ["S", "8i", 0.2265, 0.2265, 0.3661]], "relaxed_in": "r²SCAN", "before_relaxation": {"source": "a calculated one from the Alexandria database", "space_group": "I-42m", "cell": {"a": 5.566, "c": 10.351}, "sites": [["Ag", "2a", 0, 0, 0], ["Cu", "4d", 0, 0.5, 0.25], ["As", "2b", 0, 0, 0.5], ["S", "8i", 0.2285, 0.2285, 0.3655]]}}, "notes_on_the_results": {"notes": ["With a gap as narrow as this crystal's, r²SCAN can put the wrong valley lowest, as it does in Ge.", "Through its 4 S, Ag shares corners with 8 Cu and 4 As. Through its 4 S, Cu shares corners with 4 Ag, 4 Cu (Cu–S–Cu 117°) and 4 As. Through its 4 S, As shares corners with 4 Ag and 8 Cu.", "The formation energy is relative to fcc Ag, fcc Cu, black As (not its usual form) and orthorhombic S₈.", "No moments survive from a start with parallel spins.", "The band gap is direct, at Γ."]}, "run_times": {"relaxation_and_ground_state": ["The learned potential PET-MAD, first guess at the structure, which DFT may not use (8 atoms): 17 s on 4 vCPUs (AMD EPYC).", "r²SCAN single point, 3 runs (8 atoms): from 7 s (245 k-points) to 24 s (256 k-points) on 4 vCPUs, summing to 47 s.", "r²SCAN relaxation (8 atoms, 147 k-points, 5 steps): 5 s on 16 vCPUs (AMD EPYC).", "r²SCAN single point with band energies, 2 runs (8 atoms, 147 k-points): 6 s (bands at 3 k-points) and 18 s (bands at 90 k-points) on 4 vCPUs.", "Together these used 7.2 vCPU-minutes."]}}